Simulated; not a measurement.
{"formula": "Ba2I3Br", "space_group": "C2/m", "property": "lattice thermal conductivity", "of": {"temperature_K": 300}, "method": {"name": "the phonons' Boltzmann equation with three-phonon, four-phonon and isotope scattering, and wave-like tunnelling between branches, on forces from r²SCAN+rVV10", "program": "The DFT code, phono3py 4.13 and FourPhonon 1.3, with our own scripts for the force constants", "known_error": "In our test of r²SCAN near 300 K on 44 crystals that are bonded in three dimensions, it lay typically 13% above single crystals' measured values and 50% above polycrystals', and one in ten was off by a factor of 2."}, "notes": ["I and Br are ordered here on sites with like surroundings, over which a real sample may mix them at random. The conductivity is the ordered model's. Scattering by disorder is left out, so the disordered alloy's may be several times lower, above all where it mixes unlike masses.", "The conductivity is a mean over directions, for the perfect lattice as it is at 0 K, whether or not that survives to this temperature.", "The force constants were fitted to the forces in 118 randomly displaced supercells, with Born charges found by perturbation theory with r²SCAN.", "The strongest bonds set the cubic forces' share, which says little of a loosely held atom.", "The carriers' medians are weighted by the heat that each mode carries, and that of the free path needn't be the product of the other two. These medians follow whichever modes still carry the heat, so more scattering can raise them.", "Branches are counted from the lowest at each wavevector.", "The phonons' mesh has 630 wavevectors, and a listed mode's share of the heat is that of all its equivalent wavevectors together. The modes nearest Γ also stand for the longer waves that the mesh misses, so their shares, and those of the lowest frequencies, depend on the mesh.", "Tunnelling between branches is in the conductivity, and is left out of the shares of the heat and of the medians.", "An element's sites are numbered in the order in which the structure lists them.", "Wavevectors q are in the reciprocal axes of the conventional cell.", "The values leave out spin–orbit coupling.", "The remaining notes are on the crystal's structure and ground state.", "The gap of a halide in r²SCAN+rVV10 is typically 25 to 35% too narrow, by our tests.", "With spin–orbit coupling a gap in r²SCAN+rVV10 is usually too narrow, so it needn't be nearer the real one than the gap without."], "structure": {"cell": {"a": 19.094, "b": 5.235, "c": 12.209, "beta": 113.02}, "sites": [["Ba", "4i", 0.1109, 0, 0.4151], ["Ba", "4i", 0.3598, 0, 0.166], ["I", "4i", 0.162, 0, 0.0283], ["I", "4i", 0.2885, 0, 0.3958], ["I", "4i", 0.4466, 0, 0.7836], ["Br", "4i", 0.0722, 0, 0.6578]], "relaxed_in": "r²SCAN+rVV10", "starting_structure": "a calculated one from the Alexandria database"}, "values": {"conductivity_W_per_m_K": 0.73, "conductivity_by_axis_W_per_m_K": {"a": 0.62, "b": 0.93, "c": 0.54}, "principal_conductivities_W_per_m_K": [0.49, 0.76, 0.93], "isotopically_pure_conductivity_W_per_m_K": 0.73, "conductivity_in_100_nm_grains_W_per_m_K": 0.55, "conductivity_by_axis_within_one_100_nm_grain_W_per_m_K": {"a": 0.46, "b": 0.71, "c": 0.41}, "frequency_below_which_heat_is_carried_in_100_nm_grains_cm-1": {"50%": 21, "90%": 53}, "percent_of_heat_by_the_lowest_three_branches_in_100_nm_grains": 64, "lattice_thermal_diffusivity_mm2_per_s": 0.84, "isochoric_heat_capacity_MJ_per_m3_K": 0.87, "heat_carriers": {"median_free_path_nm": 28, "median_speed_km_per_s": 1.1, "median_lifetime_ps": 21, "percent_of_heat_capacity_that_carries_half_the_heat": 1.1}, "frequency_below_which_heat_is_carried_cm-1": {"50%": 17, "90%": 46}, "percent_of_heat_by_frequency_cm-1": {"0 to 10": 24, "10 to 20": 34, "20 to 30": 19, "30 to 40": 9, "40 to 50": 6, "50 to 60": 3, "60 to 70": 1, "over 70": 4}, "percent_of_heat_by_branch": {"1": 24, "2": 28, "3": 21, "4": 5, "5": 3, "6": 3, "7 to 36": 16}, "modes_that_carry_the_most_heat": [{"branch": 3, "at": "q = (0, 0, 1/7)", "equivalent_wavevectors": 2, "frequency_cm-1": 9, "speed_km_per_s": 2.3, "lifetime_ps": 86, "percent_of_heat": 2.6}, {"branch": 3, "at": "q = (0, 1/15, 0)", "equivalent_wavevectors": 2, "frequency_cm-1": 10, "speed_km_per_s": 2.2, "lifetime_ps": 84, "percent_of_heat": 2.4}, {"branch": 2, "at": "q = (0, 1/15, 1/7)", "equivalent_wavevectors": 4, "frequency_cm-1": 8, "speed_km_per_s": 1.3, "lifetime_ps": 130, "percent_of_heat": 2.2}, {"branch": 1, "at": "q = (0, 1/15, 1/7)", "equivalent_wavevectors": 4, "frequency_cm-1": 5, "speed_km_per_s": 1.2, "lifetime_ps": 110, "percent_of_heat": 1.7}, {"branch": 3, "at": "q = (0, 1/15, 1/7)", "equivalent_wavevectors": 4, "frequency_cm-1": 13, "speed_km_per_s": 2.1, "lifetime_ps": 35, "percent_of_heat": 1.6}, {"branch": 2, "at": "q = (0, 1/15, 0)", "equivalent_wavevectors": 2, "frequency_cm-1": 6, "speed_km_per_s": 1.3, "lifetime_ps": 160, "percent_of_heat": 1.5}, {"branch": 3, "at": "q = (1/3, 1/15, 0)", "equivalent_wavevectors": 4, "frequency_cm-1": 17, "speed_km_per_s": 2.1, "lifetime_ps": 27, "percent_of_heat": 1.5}, {"branch": 2, "at": "q = (1/3, 1/15, 0)", "equivalent_wavevectors": 4, "frequency_cm-1": 10, "speed_km_per_s": 1.3, "lifetime_ps": 69, "percent_of_heat": 1.4}], "heat_capacity_weighted_anharmonic_linewidth_percent_of_frequency": 3.3, "cubic_forces_at_classical_thermal_displacements_percent_of_harmonic": 27, "four_phonon_percent_of_heat_carrying_phonons_scattering": 11, "tunnelling_percent_of_conductivity": 12}, "ground_state": {"method": "r²SCAN+rVV10", "program": "dft", "energy_above_hull_meV_per_atom": 78, "magnetic_order": "none"}, "notes_on_the_results": {"notes": ["The direction of the lowest principal value lies 24° from c.", "The conductivity would be 11% higher without four-phonon scattering, and 2% lower in the relaxation-time approximation.", "Our own correction for the longest sound waves, which phono3py's mesh samples poorly, gives 10% of the conductivity.", "The grains' walls are taken to scatter every phonon. The conductivity in grains includes 0.09 W/(m K) of tunnelling, which was calculated again with the walls' scattering added to the modes' widths. The values by axis within one grain include tunnelling.", "Tunnelling isn't calculated again for the mean values without four-phonon scattering and with one isotope of each element, but is held at 0.09 W/(m K).", "By the fitted force constants, the lowest optical mode at Γ is 30 cm⁻¹, with 51% of its kinetic energy on I (33% on I3 and 15% on I2) and 44% on Ba (23% on Ba1 and 22% on Ba2); and the lowest mode of the waves that double the cell, at q = (1, 0, 1/2), is 11 cm⁻¹, with 49% of its kinetic energy on I (18% on I1 and 18% on I3), 39% on Ba (20% on Ba2 and 20% on Ba1) and 12% on Br. Under 40 cm⁻¹ the fit can be off by tens of cm⁻¹, and can hide a weak instability. A mode can be low because its atoms are heavy, so these shares needn't show which atom is held most loosely.", "A separate calculation of its harmonic spectrum, by frozen waves, found no imaginary mode at its own wavevectors."]}, "run_times": {"this_property": ["Drawing of randomly displaced supercells: 1 s on 4 vCPUs (AMD EPYC).", "r²SCAN+rVV10 single point, 98 runs: from 12 s (60 atoms, 1 k-point) to 61 s (60 atoms, 6 k-points) on 16 vCPUs (Intel Xeon), summing to 37 min.", "r²SCAN+rVV10 single point, 24 runs: from 24 s (36 atoms, 1 k-point) to 47 s (48 atoms, 1 k-point) on 4 vCPUs (Intel Xeon), summing to 14 min.", "r²SCAN DFPT permittivity and Born charges with their ground state (12 atoms, 20 k-points, further k-points of its own for the field's response): 23 s on 16 vCPUs (Intel Xeon).", "phono3py and FourPhonon, phonon Boltzmann transport with three-phonon scattering and randomly sampled four-phonon processes, after a fit of force constants to given forces (12 atoms, 630 three-phonon q-points): 4.1 min on 16 vCPUs (Intel Xeon).", "Together these used 12 vCPU-hours."]}}